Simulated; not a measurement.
{"formula": "MgSi2B12", "space_group": "Pnma", "property": "point defect", "of": {"defect": "Si vacancy", "site": ["Si", "4c", 0.0817, 0.25, 0.8679]}, "method": {"name": "DD-RSH-CAM supercell at one k-point, with the atoms held where r²SCAN left them after a search in PBEsol, and corrected for its size", "program": "VASP 6.6.1, with our DFT code for the band gap and the permittivities, and pydefect 0.10.1 for the correction"}, "notes": ["The remaining notes are on the crystal's structure and ground state.", "The gap in r²SCAN is typically 20 to 30% too narrow, by our tests."], "caution": "Some of these results are doubtful; see the notes after them.", "structure": {"cell": {"a": 11.003, "b": 6.113, "c": 8.377}, "sites": [["Mg", "4c", 0.0709, 0.25, 0.1589], ["Si", "4c", 0.0817, 0.25, 0.8679], ["Si", "4c", 0.4155, 0.25, 0.1012], ["B", "4c", 0.1007, 0.25, 0.4454], ["B", "4c", 0.1534, 0.25, 0.6487], ["B", "4c", 0.3526, 0.25, 0.3454], ["B", "4c", 0.403, 0.25, 0.5569], ["B", "8d", 0.1693, 0.5148, 0.9668], ["B", "8d", 0.1728, 0.017, 0.5301], ["B", "8d", 0.2082, 0.5919, 0.1662], ["B", "8d", 0.213, 0.091, 0.3335]], "relaxed_in": "r²SCAN", "starting_structure": "a measured one from the Crystallography Open Database"}, "values": {"host_band_gap_eV": 2.74, "stable_charges": [2, 0, -1, -2, -3], "transition_levels": [{"charges": "+2/0", "above_valence_band_eV": 0.62, "below_conduction_band_eV": 2.12}, {"charges": "0/-1", "above_valence_band_eV": 1.22, "below_conduction_band_eV": 1.53}, {"charges": "-1/-2", "above_valence_band_eV": 1.83, "below_conduction_band_eV": 0.91}, {"charges": "-2/-3", "above_valence_band_eV": 2.07, "below_conduction_band_eV": 0.67}]}, "ground_state": {"method": "r²SCAN", "program": "our DFT code", "energy_above_hull_meV_per_atom": 0, "magnetic_order": "none"}, "notes_on_the_results": {"notes": ["Charges from +2 to −4 were calculated, in a supercell of 120 atoms whose images lie 10.4 Å apart. There, at one mean-value k-point, away from Γ, VASP relaxed 26 defect structures with PBEsol, and then, with r²SCAN, the best at each charge that the defect held. A relaxation stops, often at its first step in the second functional, once it is predicted to gain under 4 meV more in the first or 8 meV in the second, and that gain is counted. One that runs out of steps may have up to 50 meV left. The size correction (after Kumagai and Oba) uses a static permittivity of 9.2 to 11.9 by axis. Of two sites it is on the one that is lowest at a charge of 0, by 0.27 eV in PBEsol. Its other charges were started only there, and on another site its levels may differ.", "VASP then ran DD-RSH-CAM on six of the defect's structures and on the perfect cell, with the atoms held. Those are the states that were stable in r²SCAN or might become so, and the hybrid hasn't tested any other charge. The valence-band top is the perfect cell's highest level, moved by r²SCAN's step from its k-point to the true top, and the gap of 2.7 eV is DD-RSH-CAM's by our DFT code. DD-RSH-CAM's share of exact exchange falls from 100% at short range to 13% at long range, which is the inverse of the crystal's electronic permittivity, and is half way between at 0.3 Å.", "As the Fermi level rises through the gap, the defect's charge goes from +2 to 0, then −1, then −2, then −3. (+2/0) lies 0.62 eV above the valence-band top and 2.12 eV below the conduction-band bottom. It takes more than one electron at once (negative U), and there the charge +1 lies 0.23 eV higher. (0/−1) lies 1.22 eV above the valence-band top and 1.53 eV below the conduction-band bottom. (−1/−2) lies 1.83 eV above the valence-band top and 0.91 eV below the conduction-band bottom. (−2/−3) lies 2.07 eV above the valence-band top and 0.67 eV below the conduction-band bottom.", "Counting from the valence-band top, the study from r²SCAN's energies, in HSE06's gap of 2.6 eV, has (+2/0) at 0.65 eV; (0/−1) at 1.22 eV; (−1/−2) at 1.90 eV; (−2/−3) at 2.04 eV. That puts (+2/0) 1.99 eV, (0/−1) 1.42 eV, (−1/−2) 0.74 eV and (−2/−3) 0.60 eV below HSE06's conduction-band bottom.", "At a charge of 0, one B atom nearby moves 2.4 Å, into the empty site, and then has 3 B at 1.81 to 1.86 Å. At a charge of −1, with one unpaired electron and 59% of the atoms' spin on three B, one B atom nearby moves 2.4 Å, into the empty site, and then has 3 B at 1.81 to 1.86 Å. At a charge of −2, one B atom nearby moves 2.4 Å, into the empty site, and then has 3 B at 1.82 to 1.89 Å. At a charge of +2, its 4 nearest B (at first 2.00 to 2.06 Å away) move about 0.15 Å outwards. At a charge of −3, with one unpaired electron and 48% of the atoms' spin on one B, one B atom nearby moves 2.5 Å, into the empty site, and then has 3 B at 1.81 to 1.86 Å.", "At a charge of 0, −1, −2 and −3 it has in effect become B on Si's site beside a vacancy of B. No barrier to that change was calculated, so a plain vacancy may persist, with other levels. Only the nearest neighbours are listed, so longer bonds may be left out.", "The charge −2 is stable by only 0.12 eV, which is within this method's error, so it may not be stable at all."], "on_the_method": {"known_error": "This sort of defect wasn't checked systematically, but donors' levels deeper than 0.1 eV were 0.4 eV from measured ones on average, and anion vacancies' 0.2 eV."}}, "run_times": {"this_property": ["Our DFT code, r²SCAN DFPT permittivity and Born charges with their ground state (60 atoms, 36 k-points, further k-points of its own for the field's response): 50 s on 16 vCPUs (AMD EPYC).", "Our DFT code, RPA@r²SCAN dielectric matrix at one q-point with its ground state (60 atoms, 2 k-points, 2,350 empty bands, 100 eV screening cutoff): 4.0 min on 16 vCPUs (Intel Xeon).", "Our DFT code, DD-RSH-CAM single point (60 atoms, 16 k-points): 2.4 min on 32 vCPUs (Intel Xeon).", "Our DFT code, DD-RSH-CAM's screened stand-in single point with band energies (60 atoms, 16 k-points, bands at 4 k-points): 3.3 min on 32 vCPUs (Intel Xeon).", "Our DFT code, r²SCAN single point (60 atoms, 16 k-points): 11 s on 4 vCPUs (AMD EPYC).", "Our DFT code, HSE06 single point with band energies (60 atoms, 16 k-points, bands at 4 k-points): 3.1 min on 32 vCPUs (AMD EPYC).", "Our DFT code, r²SCAN single point with band energies (60 atoms, 54 k-points, bands at 4 k-points): 25 s on 16 vCPUs (Intel Xeon).", "Our DFT code, r²SCAN DFPT Γ-point phonons, permittivity and Born charges with their ground state (60 atoms, 36 k-points, further k-points of its own for the field's response): 2.7 min on 16 vCPUs (Intel Xeon).", "pydefect, finite-size charge corrections, 32 runs: 2 to 4 s each on 4 vCPUs, summing to 78 s.", "Its runs, timed or not, include those on the perfect crystal, and the semilocal search for the defect's structures."]}}